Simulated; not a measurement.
{"formula": "Mg5SeS4", "space_group": "I4/mmm", "property": "Seebeck coefficient against doping and temperature", "of": {"carriers": "electrons"}, "method": {"name": "Boltzmann equation at a constant relaxation time, on r²SCAN's bands with spin–orbit coupling", "program": "The DFT code and BoltzTraP2 26.3.1", "known_error": "In our only tests with gaps over 1 eV in r²SCAN, on three oxides and TiCoSb, whose gaps reach 2.2 eV, it fell short of all 14 measured coefficients, typically by a third. Our checks add no k-points between the lines that a note describes, so a value can occasionally be off by several times what they show, above all where many bands cross near an edge, as in a supercell."}, "notes": ["Each mass is that of one parabolic band with as many electrons and the same conductivity or Seebeck coefficient.", "The values without an axis are for grains of all orientations side by side.", "While one sign of carrier conducts, the coefficient depends on how the relaxation time changes with energy, and not on its length. The second set of values has scattering in proportion to the density of states, which in doped crystals missed measurements by more, nearly always falling short, and sometimes had the wrong sign.", "The highest power factor is sought among the dopings of 10¹⁷ to 10²¹ per cm³ that give the coefficient the carriers' own sign, and leave the Fermi level within 0.5 eV of the gap.", "Doping only moves the Fermi level in the static crystal's bands, which is crude at 10²¹ per cm³. Phonon drag and polarons are left out, and whether the crystal can be so doped or so heated isn't calculated.", "The remaining notes are on the crystal's structure and ground state.", "The gap in r²SCAN is typically 20 to 30% too narrow, by our tests."], "values": {"net_doping_per_cm3": [1e+18, 1e+19, 1e+20, 1e+21], "seebeck_coefficient_microvolt_per_K": {"300 K": [-454, -260, -93, -25], "600 K": [-541, -344, -160, -48], "900 K": [-596, -399, -210, -70]}, "seebeck_coefficient_with_scattering_by_density_of_states_microvolt_per_K": {"300 K": [-407, -215, -63, -11], "600 K": [-494, -298, -120, -23], "900 K": [-546, -349, -163, -37]}, "seebeck_coefficient_by_axis_microvolt_per_K": {"a": {"300 K": [-457, -263, -99, -24], "600 K": [-547, -350, -166, -48], "900 K": [-600, -403, -212, -71]}, "c": {"300 K": [-447, -252, -79, -26], "600 K": [-527, -330, -146, -47], "900 K": [-585, -388, -202, -66]}}, "conductivity_over_relaxation_time_1e18_per_ohm_m_s": {"300 K": [0.078, 0.78, 7.4, 62], "600 K": [0.073, 0.73, 6.9, 61], "900 K": [0.069, 0.69, 6.7, 60]}, "conductivity_over_relaxation_time_by_axis_1e18_per_ohm_m_s": {"a": {"300 K": [0.079, 0.79, 7.7, 67], "600 K": [0.077, 0.77, 7.5, 66], "900 K": [0.075, 0.74, 7.3, 65]}, "c": {"300 K": [0.077, 0.76, 6.7, 53], "600 K": [0.066, 0.65, 5.8, 51], "900 K": [0.059, 0.58, 5.4, 49]}}, "fermi_level_above_the_conduction_band_bottom_eV": {"300 K": [-0.07, -0.01, 0.1, 0.45], "600 K": [-0.2, -0.08, 0.08, 0.44], "900 K": [-0.35, -0.17, 0.04, 0.43]}, "conductivity_mass_in_electron_masses": {"300 K": [0.36, 0.36, 0.38, 0.45], "600 K": [0.39, 0.39, 0.41, 0.46], "900 K": [0.41, 0.41, 0.42, 0.47]}, "seebeck_mass_in_electron_masses": {"300 K": [0.73, 0.73, 0.71, 0.83], "600 K": [0.72, 0.72, 0.72, 0.81], "900 K": [0.74, 0.74, 0.75, 0.8]}, "highest_power_factor_over_relaxation_time_1e10_W_per_m_K2_s": {"300 K": 7.1, "600 K": null, "900 K": 35}, "doping_at_that_power_factor_per_cm3": {"300 K": 5e+19, "600 K": null, "900 K": 4e+20}, "seebeck_coefficient_at_that_power_factor_microvolt_per_K": {"300 K": -142, "600 K": null, "900 K": -118}, "gap_of_these_bands_eV": 3.15}, "structure": {"cell": {"a": 3.722, "c": 26.274}, "sites": [["Mg", "2a", 0, 0, 0], ["Mg", "4e", 0, 0, 0.2003], ["Mg", "4e", 0, 0, 0.3964], ["Se", "2b", 0, 0, 0.5], ["S", "4e", 0, 0, 0.1018], ["S", "4e", 0, 0, 0.2989]], "relaxed_in": "r²SCAN", "starting_structure": "a calculated one from the Alexandria database"}, "ground_state": {"method": "r²SCAN", "program": "dft", "energy_above_hull_meV_per_atom": 13, "magnetic_order": "none"}, "notes_on_the_results": {"notes": ["The bands have a gap of 3.15 eV, against a gap of 3.22 eV without spin–orbit coupling.", "The sums count the calculated bands' states within 1.2 eV of the band edges, with BoltzTraP2's limit on the Fermi function's argument (fd._FD_XMAX) set to 60. For the second set, our script finds the mean squared velocity at each energy in bins of 0.005 meV, on up to eight randomly shifted k-meshes.", "BoltzTraP2 interpolated the bands from 543 k-points that symmetry leaves distinct, and misses further points near the edges by about 1 meV. The crystal's lattice planes lie up to 13.1 Å apart, so each k-point near a band edge was put on a line of 16 across the zone, at right angles to those planes. As a check, the sums were repeated with lines of half as many, and with a Fourier series that is smoother from one line to the next, each time with other random shifts. That changes the given tables of Seebeck coefficients and conductivities by 3% or less, with a coefficient's size taken as at least 86 μV/K and at most 500. Any that it changes by over 5%, or doesn't give, is null, as is an axis's coefficient wherever its conductivity is. So is any mass or power factor that rests on one, or itself changes by over 10%, or whose best doping isn't settled."]}, "run_times": {"this_property": ["r²SCAN+SOC single point with band energies, 3 runs (10 atoms, 49 k-points): from 9 s (bands at 30 k-points) to 14 s (bands at 87 k-points) on 16 vCPUs (AMD EPYC), summing to 32 s.", "r²SCAN+SOC single point with band energies, 3 runs (10 atoms, 49 k-points): from 12 s (bands at 3 k-points) to 3.2 min (bands at 191 k-points) on 4 vCPUs, summing to 5.0 min.", "BoltzTraP2, band interpolation and Boltzmann transport, 3 runs (10 atoms, 10 bands): from 24 s (297 irreducible k-points) to 28 s (543 irreducible k-points) on 4 vCPUs (AMD EPYC), summing to 79 s.", "Together these used 34 vCPU-minutes."]}}